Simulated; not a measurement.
{"formula": "In2AsP", "space_group": "I-42d", "property": "core-level binding energy in X-ray photoemission", "of": {"line": "In 3d5/2"}, "method": {"name": "HSE06 without the valence electrons' spin–orbit coupling, with a core electron taken out of one atom in a supercell of 64 atoms, and the valence electrons relaxed (ΔSCF)", "program": "dft", "known_error": "In our tests without moments, this calculation in HSE06 put 15 measured lines of elements past Ti too low by 0.4 to 2.8 eV, so only differences between one element's crystals should be set against measurements."}, "notes": ["The hole leaves the supercell charged. The DFT code adds 0.16 eV for its periodic images, with the electrons' permittivity of 11.0 that it gives in r²SCAN.", "Counted from the valence band's top, an energy tells as much of that top as of the atom's charge, and a spectrum that is counted from the Fermi level would lie higher.", "The energies are the calculation's own, with no measured line to set their scale. In the supercell, the DFT code's search for a lower state of the electrons was off. Satellites, vibrations and surfaces are left out."], "caution": "The crystal's structure or ground state is in some doubt; see the notes after the results.", "values": {"binding_energy_from_the_valence_band_top_eV": 441.19, "counted_from": "the valence band's top"}, "structure": {"cell": {"a": 5.984, "c": 11.958}, "sites": [["In", "8d", 0.2606, 0.25, 0.125], ["As", "4a", 0, 0, 0], ["P", "4b", 0, 0, 0.5]], "relaxed_in": "r²SCAN+rVV10", "starting_structure": "a calculated one from the Alexandria database"}, "ground_state": {"method": "r²SCAN+rVV10", "program": "dft", "energy_above_hull_meV_per_atom": 2, "magnetic_order": "none"}, "notes_on_the_results": {"notes": ["The same calculation in plain r²SCAN gives 443.75 eV. Part of that difference is the core's own, and alike in all of the element's crystals.", "The remaining notes are on the crystal's structure and ground state.", "At its size, the gap in r²SCAN+rVV10 is typically 20 to 40% too narrow, by our tests, and can be under half the real one."]}, "run_times": {"this_property": ["HSE06 single point (8 atoms, 72 k-points): 32 s on 16 vCPUs (AMD EPYC).", "r²SCAN DFPT permittivity and Born charges with their ground state (8 atoms, 147 k-points, further k-points of its own for the field's response): 56 s on 16 vCPUs (AMD EPYC).", "pydefect, image-charge correction: 2 s on 4 vCPUs (AMD EPYC).", "HSE06 ΔSCF core-level binding energy from a ground state and a spin-polarised core-hole run (64 atoms, 9 k-points): 75 min on 32 vCPUs (Intel Xeon).", "r²SCAN+rVV10 single point (8 atoms, 72 k-points): 9 s on 4 vCPUs (AMD EPYC).", "r²SCAN single point (8 atoms, 72 k-points): 8 s on 4 vCPUs (AMD EPYC).", "r²SCAN ΔSCF core-level binding energy from a ground state and a spin-polarised core-hole run (64 atoms, 9 k-points): 3.8 min on 16 vCPUs (AMD EPYC).", "Together these used 42 vCPU-hours."]}}